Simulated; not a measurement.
{"formula": "CuCrS2", "space_group": "P3m1", "property": "electric field gradients and quadrupole couplings", "method": {"name": "r²SCAN", "program": "dft", "known_error": "In our tests on 74 crystals, none a known magnet or with a U, 83 quadrupole couplings lay typically 10% from the measured ones, but small ones can be far off, and in four salts with nearly degenerate d orbitals Fe's Mössbauer splittings were mostly 1.6 to 3 times too large."}, "notes": ["The gradients are for atoms at rest. Vzz is the tensor's principal value of largest size. A coupling is the size of eQVzz/h, for the isotope's tabulated quadrupole moment Q (Stone, IAEA, INDC(NDS)-0833, 2021). A site's number counts its element's sites in the structure's order.", "The gradients are those of the magnetic state, whose order, uneven filling of the orbitals or slight distortion can give a site a gradient or an asymmetry that the structure's symmetry forbids. Where it makes a site's atoms differ, the largest is given. An NQR line leaves out the hyperfine field of that order, which would split it.", "The remaining notes are on the crystal's structure and ground state.", "r²SCAN can choose the wrong magnetic order, or give one to a crystal that really has none."], "caution": "The crystal's structure or ground state is in some doubt; see the notes after the results.", "values": {"sites": {"Cu": {"Vzz_1e21_V_per_m2": -3.56, "asymmetry": 0.0, "Vzz_axis": "along c (towards a neighbouring S)", "isotope": "63Cu", "quadrupole_coupling_size_MHz": 18.9, "highest_NQR_line_MHz": 9.47}, "Cr": {"Vzz_1e21_V_per_m2": 0.88, "asymmetry": 0.0, "isotope": "53Cr", "quadrupole_coupling_size_MHz": 3.2, "highest_NQR_line_MHz": 1.6}, "S1": {"Vzz_1e21_V_per_m2": 0.44, "asymmetry": 0.0, "isotope": "33S", "quadrupole_coupling_size_MHz": 0.737, "highest_NQR_line_MHz": 0.369}, "S2": {"Vzz_1e21_V_per_m2": -1.42, "asymmetry": 0.0, "isotope": "33S", "quadrupole_coupling_size_MHz": 2.38, "highest_NQR_line_MHz": 1.19}}}, "structure": {"cell": {"a": 3.545, "c": 6.008}, "sites": [["Cu", "1a", 0, 0, 0], ["Cr", "1b", "1/3", "2/3", 0.4276], ["S", "1a", 0, 0, 0.6336], ["S", "1c", "2/3", "1/3", 0.1913]], "relaxed_in": "r²SCAN", "starting_structure": "a calculated one from the Open Quantum Materials Database"}, "ground_state": {"method": "r²SCAN", "program": "dft", "energy_above_hull_meV_per_atom": 37, "magnetic_order": "antiferromagnetic"}, "notes_on_the_results": {"notes": ["By Löwdin's projections, Cu's d orbitals hold 9.78 electrons, and dxy + dx²−y² − (dxz + dyz)/2 − dz² is +0.03, with z along the axis of Vzz. These counts move charge from anions to cations, so they compare only between sites with like neighbours, and to about 0.03 electron. A positive imbalance makes Vzz more positive, but uneven p orbitals, which aren't counted, often outweigh it.", "The remaining notes are on the crystal's structure and ground state.", "Another structure of this formula, a measured one (COD 9012113) in space group R3m, lies 27 meV per atom below the crystal.", "Without a U, the gap in r²SCAN of a compound with moments on an open d shell can be several times too narrow."]}, "run_times": {"this_property": ["r²SCAN single point with electric field gradients (8 atoms, 324 k-points, spin-polarised): 41 s on 4 vCPUs (Intel Xeon).", "r²SCAN single point (8 atoms, 324 k-points, spin-polarised): 44 s on 4 vCPUs (Intel Xeon).", "Together these used 5.7 vCPU-minutes."]}}